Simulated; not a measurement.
{"formula": "Li3FeF6", "space_group": "Pna2_1", "property": "phonon spectrum", "method": {"name": "harmonic phonons by finite displacements in r²SCAN+U", "program": "The DFT code for the forces and phonopy 4.13 for the interpolation, with our own scripts for the force constants and sums", "known_error": "In our tests of r²SCAN on magnetic insulators, mostly with a U, the highest optical frequency at Γ, without any longitudinal shift, was typically 1% from the measured one and at worst 35% (17 crystals), and the entropy, which lacks the spins' part, up to 22% too low (4)."}, "notes": ["The force constants are from frozen waves at 8 distinct wavevectors, on a superlattice that is at least 10 Å across.", "The LO–TO splitting is from Born charges and ε∞ found by perturbation theory with PBEsol+U, on the crystal as relaxed in PBEsol+U, with a U of 3.5 eV on Fe, so the longitudinal modes and the highest frequency are less sure than the rest.", "The optical frequencies at Γ are without the shift of the longitudinal modes.", "The sums over the modes are given whether or not the crystal survives to each temperature, and leave out anharmonicity, thermal expansion and the spins' part.", "An instability between the calculated wavevectors could be missed, as could a weak one to a uniform strain.", "The Debye temperature is that of a Debye spectrum with the same mean frequency, and can lie far from the usual one, which rests on the sound waves.", "The dispersion's lines are in the reciprocal axes of the conventional cell, and run from Γ up to the wave that doubles the primitive cell. A point with * is interpolated, which is least sure for the lowest branches, and can make a real mode imaginary. At ζ = 0 the longitudinal modes have their shift for that direction. Only the lowest and the highest modes are listed, and … stands for the rest.", "Wavevectors q are in the reciprocal axes of the conventional cell.", "The remaining notes are on the crystal's structure and ground state.", "In our tests on five chlorides and bromides, the gap in r²SCAN with a U was up to 1.5 eV too narrow. We have tested no fluoride, whose gap may be several eV too narrow.", "r²SCAN+U can choose the wrong magnetic order, or give one to a crystal that really has none."], "caution": "The crystal's structure or ground state is in some doubt; see the notes after the results.", "structure": {"cell": {"a": 9.52, "b": 8.434, "c": 5.003}, "sites": [["Li", "4a", 0.1026, 0.0524, 0], ["Li", "4a", 0.1247, 0.6373, 0.4916], ["Li", "4a", 0.1489, 0.4481, 0.9979], ["Fe", "4a", 0.1287, 0.2587, 0.4985], ["F", "4a", 0.0095, 0.4187, 0.675], ["F", "4a", 0.0205, 0.0918, 0.656], ["F", "4a", 0.0228, 0.2556, 0.1679], ["F", "4a", 0.2305, 0.4409, 0.3512], ["F", "4a", 0.2412, 0.2659, 0.819], ["F", "4a", 0.2489, 0.6092, 0.8155]], "relaxed_in": "r²SCAN+U (U = 2.5 eV on Fe)", "starting_structure": "a calculated one from the Materials Cloud three-dimensional crystals database, as copied in the data set Massive Atomic Diversity"}, "values": {"has_imaginary_modes": false, "highest_frequency_cm-1": 634, "optical_frequencies_at_gamma_cm-1": [71, 82, 87, 92, 97, 102, 109, 113, 122, 126, 132, 135, 147, 152, 154, 157, 161, 167, 168, 171, 174, 177, 177, 182, 186, 188, 199, 202, 203, 210, 210, 217, 222, 224, 229, 231, 231, 234, 240, 240, 241, 246, 251, 255, 257, 258, 260, 260, 267, 273, 276, 277, 286, 286, 287, 287, 288, 293, 295, 296, 302, 302, 312, 317, 324, 324, 330, 332, 333, 345, 352, 354, 356, 357, 362, 363, 372, 376, 376, 379, 380, 389, 393, 402, 410, 410, 411, 418, 420, 428, 434, 435, 438, 439, 449, 450, 458, 466, 469, 470, 474, 475, 491, 494, 500, 506, 513, 516, 530, 538, 539, 543, 543, 568, 586, 611, 616], "highest_longitudinal_frequency_at_gamma_cm-1": 634, "frequencies_at_zone_boundary_cm-1": {"q = (1/2, 0, 0)": [50, 50, 52, 52, 77, 77, 100, 100, 105, 105, 108, 108, 133, 133, 144, 144, 149, 149, 155, 155, 163, 163, 174, 174, 177, 177, 186, 186, 196, 196, 201, 201, 213, 213, 219, 219, 222, 222, 237, 237, 241, 241, 246, 246, 248, 248, 257, 257, 258, 258, 266, 266, 271, 271, 279, 279, 285, 285, 291, 291, 295, 295, 308, 308, 311, 311, 319, 319, 327, 327, 343, 343, 348, 348, 351, 351, 360, 360, 368, 368, 376, 376, 381, 381, 404, 404, 407, 407, 409, 409, 415, 415, 427, 427, 436, 436, 447, 447, 463, 463, 469, 469, 476, 476, 486, 486, 498, 498, 520, 520, 532, 532, 541, 541, 552, 552, 595, 595, 629, 629], "q = (0, 1/2, 0)": [58, 58, 67, 67, 86, 86, 95, 95, 108, 108, 122, 122, 136, 136, 136, 136, 142, 142, 155, 155, 164, 164, 172, 172, 177, 177, 182, 182, 192, 192, 197, 197, 212, 212, 219, 219, 230, 230, 237, 237, 239, 239, 248, 248, 251, 251, 259, 259, 261, 261, 267, 267, 271, 271, 273, 273, 283, 283, 290, 290, 295, 295, 302, 302, 312, 312, 320, 320, 332, 332, 336, 336, 349, 349, 354, 354, 361, 361, 368, 368, 376, 376, 386, 386, 394, 394, 403, 403, 414, 414, 428, 428, 436, 436, 437, 437, 444, 444, 464, 464, 475, 475, 480, 480, 491, 491, 495, 495, 509, 509, 518, 518, 541, 541, 575, 575, 588, 588, 618, 618], "q = (1/2, 1/2, 0)": [67, 67, 73, 73, 78, 78, 86, 86, 114, 114, 128, 128, 130, 130, 135, 135, 137, 137, 153, 153, 171, 171, 175, 175, 179, 179, 180, 180, 186, 186, 206, 206, 209, 209, 217, 217, 228, 228, 235, 235, 238, 238, 250, 250, 253, 253, 255, 255, 259, 259, 270, 270, 270, 270, 276, 276, 280, 280, 289, 289, 298, 298, 311, 311, 312, 312, 315, 315, 332, 332, 332, 332, 345, 345, 354, 354, 366, 366, 369, 369, 373, 373, 384, 384, 396, 396, 405, 405, 412, 412, 422, 422, 441, 441, 442, 442, 445, 445, 459, 459, 476, 476, 478, 478, 496, 496, 499, 499, 508, 508, 510, 510, 548, 548, 562, 562, 601, 601, 610, 610], "q = (0, 0, 1/2)": [85, 85, 96, 96, 111, 111, 112, 112, 122, 122, 123, 123, 133, 133, 139, 139, 144, 144, 149, 149, 161, 161, 163, 163, 171, 171, 185, 185, 195, 195, 197, 197, 211, 211, 221, 221, 225, 225, 226, 226, 230, 230, 239, 239, 244, 244, 257, 257, 257, 257, 259, 259, 269, 269, 271, 271, 278, 278, 278, 278, 289, 289, 291, 291, 297, 297, 318, 318, 322, 322, 328, 328, 342, 342, 353, 353, 362, 362, 367, 367, 371, 371, 391, 391, 406, 406, 413, 413, 422, 422, 423, 423, 433, 433, 444, 444, 457, 457, 472, 472, 477, 477, 483, 483, 488, 488, 498, 498, 521, 521, 529, 529, 552, 552, 568, 568, 575, 575, 611, 611], "q = (0, 1/2, 1/2)": [88, 88, 99, 99, 109, 109, 114, 114, 125, 125, 132, 132, 138, 138, 140, 140, 147, 147, 151, 151, 160, 160, 164, 164, 170, 170, 182, 182, 188, 188, 208, 208, 212, 212, 219, 219, 221, 221, 225, 225, 230, 230, 239, 239, 241, 241, 247, 247, 254, 254, 256, 256, 266, 266, 270, 270, 273, 273, 275, 275, 292, 292, 298, 298, 302, 302, 317, 317, 319, 319, 331, 331, 344, 344, 355, 355, 360, 360, 369, 369, 372, 372, 392, 392, 406, 406, 410, 410, 422, 422, 428, 428, 436, 436, 441, 441, 459, 459, 463, 463, 476, 476, 487, 487, 496, 496, 508, 508, 513, 513, 527, 527, 550, 550, 558, 558, 594, 594, 598, 598], "q = (1/2, 1/2, 1/2)": [91, 91, 95, 95, 114, 114, 118, 118, 121, 121, 123, 123, 135, 135, 136, 136, 149, 149, 154, 154, 162, 162, 165, 165, 171, 171, 186, 186, 200, 200, 203, 203, 205, 205, 208, 208, 219, 219, 224, 224, 228, 228, 236, 236, 248, 248, 251, 251, 255, 255, 262, 262, 269, 269, 272, 272, 276, 276, 276, 276, 290, 290, 293, 293, 305, 305, 306, 306, 318, 318, 331, 331, 351, 351, 356, 356, 356, 356, 369, 369, 379, 379, 383, 383, 404, 404, 411, 411, 423, 423, 424, 424, 434, 434, 449, 449, 459, 459, 468, 468, 481, 481, 482, 482, 497, 497, 503, 503, 515, 515, 516, 516, 563, 563, 564, 564, 584, 584, 594, 594], "q = (1/2, 0, 1/2)": [94, 94, 94, 94, 108, 108, 108, 108, 119, 119, 119, 119, 138, 138, 138, 138, 144, 144, 144, 144, 161, 161, 161, 161, 184, 184, 184, 184, 199, 199, 199, 199, 208, 208, 208, 208, 223, 223, 223, 223, 243, 243, 243, 243, 249, 249, 249, 249, 258, 258, 258, 258, 267, 267, 267, 267, 279, 279, 279, 279, 291, 291, 291, 291, 306, 306, 306, 306, 326, 326, 326, 326, 350, 350, 350, 350, 361, 361, 361, 361, 382, 382, 382, 382, 408, 408, 408, 408, 424, 424, 424, 424, 441, 441, 441, 441, 460, 460, 460, 460, 481, 481, 481, 481, 496, 496, 496, 496, 527, 527, 527, 527, 556, 556, 556, 556, 594, 594, 594, 594]}, "dispersion_cm-1": {"(ζ, 0, 0)": {"ζ = 0": [0, 0, 0, 71, 82, 87, 92, 98, 102, 109, 115, 122, 126, 132, 135, 147, 152, "…", 568, 584, 611, 616, 628], "ζ = 1/4*": [26, 27, 44, 69, 71, 85, 94, 101, 106, 106, 112, 116, 128, 133, 138, "…", 564, 588, 603, 624, 629], "ζ = 1/2": [50, 50, 52, 52, 77, 77, 100, 100, 105, 105, 108, 108, 133, 133, 144, 144, 149, 149, 155, 155, 163, 163, 174, 174, 177, 177, 186, 186, 196, 196, "…", 532, 532, 541, 541, 552, 552, 595, 595, 629, 629]}, "(0, ζ, 0)": {"ζ = 0": [0, 0, 0, 71, 84, 87, 93, 97, 102, 109, 113, 123, 126, 132, 135, 147, 152, "…", 568, 586, 600, 611, 632], "ζ = 1/4*": [31, 34, 57, 75, 85, 86, 89, 92, 99, 114, 117, 119, 136, 136, 139, "…", 562, 596, 597, 608, 628], "ζ = 1/2": [58, 58, 67, 67, 86, 86, 95, 95, 108, 108, 122, 122, 136, 136, 136, 136, 142, 142, 155, 155, 164, 164, 172, 172, 177, 177, 182, 182, 192, 192, "…", 518, 518, 541, 541, 575, 575, 588, 588, 618, 618]}, "(0, 0, ζ)": {"ζ = 0": [0, 0, 0, 73, 82, 87, 92, 97, 105, 109, 113, 122, 126, 132, 136, 147, 152, "…", 568, 586, 611, 616, 634], "ζ = 1/4*": [48, 56, 81, 92, 98, 100, 103, 110, 113, 116, 123, 124, 128, 130, 135, "…", 567, 591, 592, 599, 628], "ζ = 1/2": [85, 85, 96, 96, 111, 111, 112, 112, 122, 122, 123, 123, 133, 133, 139, 139, 143, 143, 149, 149, 161, 161, 163, 163, 171, 171, 185, 185, 195, 195, "…", 529, 529, 552, 552, 568, 568, 575, 575, 611, 611]}}, "density_of_states": {"bin_width_cm-1": 40, "percent_of_modes": [0, 2, 6, 9, 8, 10, 13, 9, 7, 7, 8, 7, 6, 4, 3, 1]}, "mean_frequency_cm-1": 309, "mean_frequency_by_element_cm-1": {"Li": 358, "Fe": 279, "F": 289}, "debye_temperature_of_the_mean_frequency_K": 593, "widest_gap_cm-1": 0, "zero_point_energy_meV_per_atom": 57.5, "vibrational_free_energy_meV_per_atom": {"50 K": 57, "100 K": 56, "200 K": 47, "298 K": 30, "600 K": -61, "1000 K": -239}, "vibrational_entropy_J_per_K_mol_atoms": {"50 K": 1.0, "100 K": 4.5, "200 K": 13.1, "298 K": 20.6, "600 K": 36.2, "1000 K": 48.5}, "isochoric_heat_capacity_J_per_K_mol_atoms": {"50 K": 2.5, "100 K": 8.3, "200 K": 16.7, "298 K": 20.4, "600 K": 23.6, "1000 K": 24.5}, "isochoric_specific_heat_at_298_K_J_per_g_K": 1.07, "mean_on_site_force_constant_N_per_m": {"Li": 58, "Fe": 356, "F": 115}, "rms_displacement_along_one_axis_at_298_K_Å": {"Li": 0.127, "Fe": 0.083, "F": 0.109}, "rms_displacement_along_one_axis_at_0_K_Å": {"Li": 0.089, "Fe": 0.042, "F": 0.064}, "rms_displacement_by_axis_at_298_K_Å": {"Li": {"a": 0.125, "b": 0.133, "c": 0.124}, "Fe": {"a": 0.093, "b": 0.08, "c": 0.077}, "F": {"a": 0.114, "b": 0.109, "c": 0.102}}}, "ground_state": {"method": "r²SCAN+U", "program": "dft", "energy_above_hull_meV_per_atom": 0, "magnetic_order": "ferromagnetic", "kind_of_order_is_decided_in_this_method": false}, "notes_on_the_results": {"notes": ["The zone's boundary is listed only where a wave doubles the cell. The softest mode there has 61% of its kinetic energy on F, 29% on Fe and 10% on Li, and moves the atoms mostly along c.", "The spectrum has no gap wider than 6 cm⁻¹.", "The forces are those of its calculated ferromagnetic order at 0 K.", "The remaining notes are on the crystal's structure and ground state.", "The magnetic order is undecided, since the lowest states are too close to rank with confidence.", "The gap depends on the order: in r²SCAN+U and on the same k-points, another state, with opposed spins and no net moment, has a gap that is 0.05 eV wider."]}, "run_times": {"this_property": ["r²SCAN+U single point, 271 runs (spin-polarised): from 13 s (40 atoms, 32 k-points) to 2.1 min (80 atoms, 16 k-points) on 16 vCPUs, summing to 3.3 h.", "PBEsol+U single point (40 atoms, 24 k-points, spin-polarised): 26 s on 4 vCPUs (Intel Xeon).", "PBEsol+U single point (40 atoms, 108 k-points, spin-polarised): 28 s on 16 vCPUs (AMD EPYC).", "PBEsol+U relaxation (40 atoms, 24 k-points, spin-polarised, 5 steps): 19 s on 16 vCPUs (AMD EPYC).", "PBEsol+U single point with band energies, 3 runs (40 atoms, 108 k-points, spin-polarised): from 24 s (bands at 19 k-points) to 38 s (bands at 55 k-points) on 16 vCPUs (AMD EPYC), summing to 99 s.", "PBEsol+U DFPT permittivity and Born charges with their ground state (40 atoms, 24 k-points, further k-points of its own for the field's response, spin-polarised): 91 s on 16 vCPUs (Intel Xeon).", "phonopy, phonon spectrum and thermal properties from given force constants (40 atoms): 18 s on 4 vCPUs (Intel Xeon).", "phonopy, phonon density of states from given force constants (40 atoms): 3 s on 4 vCPUs (Intel Xeon).", "phonopy, phonon dispersion from given force constants (40 atoms): 2 s on 4 vCPUs (Intel Xeon).", "Together these used 54 vCPU-hours."]}}